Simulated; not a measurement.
{"formula": "BaCaCuGeSi2", "space_group": "Fmmm", "property": "relaxed structure and formation energy", "method": {"name": "r²SCAN", "program": "dft", "known_error": "On alloys and other crystals with few anions or none in our tests, it missed measured formation enthalpies by 0.05 eV per atom and volumes by 1.5% on average. Its competing phases and elements may have used any of our builds. Put on one zero, their energies agreed within 0.13 meV per atom in nine of ten, but about one magnetic run in fifty ended in another state."}, "notes": ["A learned potential took the relaxation's first steps, and DFT finished it. No distortion of lower symmetry was looked for, except any that an order of spins or orbitals brings, so the crystal may be unstable against one.", "The hull is built from a list of measured and predicted phases of these elements, in the same method. Most of those were relaxed by a learned potential and then loosely by DFT, which in a few left the potential's cell as it was.", "In our tests the cohesive energies of 22 transition metals missed by 0.4 eV per atom on average, and a compound carries its elements' errors in proportion.", "The states at the Fermi level are averaged over about 0.1 eV.", "Our list of phases has no other structure of this formula, so none was compared."], "values": {"formation_energy_eV_per_atom": -0.516, "energy_above_hull_meV_per_atom": 52, "cohesive_energy_eV_per_atom": 4.05, "band_gap_eV": 0.0, "states_at_fermi_level_per_eV_per_atom": 0.16, "unenhanced_sommerfeld_coefficient_mJ_per_K2_per_mol_of_atoms": 0.38, "density_g_per_cm3": 4.38, "volume_Å3_per_atom": 23.35, "magnetic_order": "none", "dimensions_of_bonding": 3, "is_polar": false, "nearest_neighbours_Å": {"Cu–Si": 2.3, "Ge–Si": 2.44, "Ca–Ge": 3.27, "Ba–Ge": 3.37}, "neighbours": {"Ba": "4 Ge at 3.37 Å, 4 Cu at 3.38 Å, 4 Si at 3.40 Å and 2 Ba at 4.12 Å", "Ca": "2 Ge at 3.27 Å, 8 Si (4 at 3.32 and 4 at 3.34 Å) and 2 Cu at 3.35 Å", "Cu": "2 Si at 2.30 Å (120° apart), 1 Ge at 2.59 Å, 2 Ca at 3.35 Å and 4 Ba at 3.38 Å", "Ge": "2 Si at 2.44 Å, 1 Cu at 2.59 Å, 2 Ca at 3.27 Å and 4 Ba at 3.37 Å", "Si": "1 Cu at 2.30 Å, 1 Si at 2.32 Å, 1 Ge at 2.44 Å, 4 Ca (2 at 3.32 and 2 at 3.34 Å) and 2 Ba at 3.40 Å"}, "lowest_mixture_of_other_formulas": [{"formula": "Ca2CuSi3", "space_group": "Fmmm", "share_of_atoms": 0.5, "formation_energy_eV_per_atom": -0.568, "structure_is_by_analogy": true}, {"formula": "Ba2CuGe3", "space_group": "Fmmm", "share_of_atoms": 0.333, "formation_energy_eV_per_atom": -0.602, "structure_is_from": "OQMD"}, {"formula": "Ba2CuSi3", "space_group": "Fddd", "share_of_atoms": 0.167, "formation_energy_eV_per_atom": -0.499, "structure_is_by_analogy": true}], "energy_above_that_mixture_meV_per_atom": 52}, "structure": {"cell": {"a": 8.249, "b": 9.362, "c": 14.516}, "sites": [["Ba", "8f", 0.25, 0.25, 0.25], ["Ca", "8h", 0, 0.2417, 0], ["Cu", "8i", 0, 0, 0.3405], ["Ge", "8i", 0, 0, 0.1623], ["Si", "16n", 0.2414, 0, 0.4201]], "relaxed_in": "r²SCAN", "before_relaxation": {"source": "a calculated one from the Open Quantum Materials Database", "space_group": "Fmmm", "cell": {"a": 8.324, "b": 9.358, "c": 14.6}, "sites": [["Ba", "8f", 0.25, 0.25, 0.25], ["Ca", "8h", 0, 0.2427, 0], ["Cu", "8i", 0, 0, 0.3404], ["Ge", "8i", 0, 0, 0.162], ["Si", "16n", 0.242, 0, 0.4202]]}}, "notes_on_the_results": {"notes": ["The formation energy is relative to bcc Ba, fcc Ca, fcc Cu, diamond Ge and diamond Si.", "No moments survive from a start with parallel spins.", "It has no gap, as the valence and conduction bands overlap, by at least 0.61 eV."]}, "run_times": {"relaxation_and_ground_state": ["The learned potential PET-MAD, first guess at the structure, which DFT may not use (12 atoms): 15 s on 4 vCPUs (AMD EPYC).", "r²SCAN single point, 3 runs (12 atoms): from 12 s (128 k-points, light settings) to 22 s (128 k-points, spin-polarised, light settings) on 4 vCPUs (AMD EPYC), summing to 49 s.", "r²SCAN single point (12 atoms, 360 k-points): 12 s on 16 vCPUs (AMD EPYC).", "r²SCAN relaxation (12 atoms, 147 k-points, 6 steps): 11 s on 16 vCPUs (AMD EPYC).", "r²SCAN single point with band energies, 2 runs (12 atoms, 189 k-points): 19 s (bands at 136 k-points) and 23 s (bands at 505 k-points) on 16 vCPUs (AMD EPYC).", "r²SCAN single point with band energies (12 atoms, 189 k-points, bands at 18 k-points): 24 s on 4 vCPUs (AMD EPYC).", "Together these used 23 vCPU-minutes."]}}